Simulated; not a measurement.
{"formula": "Pt2SeS", "space_group": "P-4m2", "property": "infrared spectrum", "method": {"name": "r²SCAN, from the harmonic vibrations at Γ and the Born charges", "program": "dft", "known_error": "In our tests of r²SCAN on 200 measured infrared and Raman lines of 41 crystals, half of the frequencies were within 1.6% and nine in ten within 7%, soft ones worst, but no intensity was compared with a measurement."}, "notes": ["By symmetry, the optical modes are A1, seen in Raman spectra alone; and 2B2 + 3E, seen in both Raman and infrared spectra.", "Only a few kinds of bond are examined in naming a mode's motion, so it may also stretch others.", "The lines are at their harmonic, transverse frequencies. Stability away from Γ wasn't calculated. Intensities are areas, averaged over directions and for a mole of the formula as it's written. A relative one has the largest as 100, and is null where symmetry forbids the line. Brackets give the direction of the field that is absorbed. Only the main shares of the kinetic energy are given.", "The values leave out spin–orbit coupling."], "structure": {"cell": {"a": 3.58, "c": 6.277}, "sites": [["Pt", "2g", 0, 0.5, 0.26], ["Se", "1a", 0, 0, 0], ["S", "1d", 0, 0, 0.5]], "relaxed_in": "r²SCAN", "starting_structure": "a calculated one, made by putting other elements into a structure from the Materials Project or the Crystallography Open Database and relaxing it with the learned potential PET-OMat"}, "values": {"infrared_active_lines": 5, "strongest_line_cm-1": 100, "its_intensity_km_per_mol": 58.4, "total_intensity_km_per_mol": 116, "highest_polar_longitudinal_frequency_cm-1": 428, "lines": [{"frequency_cm-1": 100, "symmetry": "E (⊥ c)", "relative_intensity": 100, "raman_active": true, "kinetic_energy": "Pt 96%"}, {"frequency_cm-1": 160, "symmetry": "A1", "relative_intensity": null, "raman_active": true, "kinetic_energy": "Pt 100%"}, {"frequency_cm-1": 228, "symmetry": "E (⊥ c)", "relative_intensity": 11, "raman_active": true, "kinetic_energy": "Se 75%", "motion": "stretches Pt–Se"}, {"frequency_cm-1": 284, "symmetry": "B2 (∥ c)", "relative_intensity": 21, "raman_active": true, "kinetic_energy": "Se 81%, Pt 18%", "motion": "stretches Pt–Se"}, {"frequency_cm-1": 357, "symmetry": "E (⊥ c)", "relative_intensity": 37, "raman_active": true, "kinetic_energy": "S 79%, Pt 15%", "motion": "stretches Pt–S"}, {"frequency_cm-1": 427, "symmetry": "B2 (∥ c)", "relative_intensity": 31, "raman_active": true, "kinetic_energy": "S 93%", "motion": "stretches Pt–S"}]}, "ground_state": {"method": "r²SCAN", "program": "dft", "energy_above_hull_meV_per_atom": 23, "magnetic_order": "none"}, "notes_on_the_results": {"notes": ["The Born charges, as means over directions and each element's atoms, are −0.72 for Pt, 0.87 for Se and 0.58 for S. A line's dipole needn't follow from the mean Born charges, since their principal values run from −2.13 to 0.71 for Pt.", "The remaining notes are on the crystal's structure and ground state.", "At its size, the gap in r²SCAN is typically 20 to 40% too narrow, by our tests, and can be under half the real one."]}, "run_times": {"this_property": ["r²SCAN DFPT Γ-point phonons, permittivity and Born charges with their ground state (4 atoms, 486 k-points, 1,152-point k-mesh for the density and further k-points of its own for the field's response): 33 s on 16 vCPUs (AMD EPYC)."]}}